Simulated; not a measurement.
{"film": "amorphous ZrSiO₄", "guest": "In", "charge": "+1", "method": "Plane-wave PAW DFT in our DFT code, at Γ, in fixed periodic cells with one added atom of the guest. Many starts were proposed by a learned potential, and r²SCAN found every structure here, with a cutoff of 330 eV, coarse grids and a held total spin. Energies are single points at those structures, with a free spin and the program's search for lower electronic states, in r²SCAN, r²SCAN+rVV10 and PBEsol at 570 eV, and in HSE06 and DD-PBE0 at 510 eV. (The cutoffs are smooth, and the program's warnings quote their upper ends, 10% higher.) Another method may prefer another site, spin or path than r²SCAN's. DD-PBE0 is PBE0 with 1/ε∞ of exact exchange, here 0.3. A full shell with a wide gap was tested for a magnetic state only in r²SCAN. There is no spin–orbit coupling, and no thermal or zero-point term. A cell's highest filled and lowest empty Kohn–Sham levels are given where they lie at the guest, shifted for its images, which can put them outside the gap.", "cells": "The film is modelled by 6 periodic cells, with no surface, which were chosen from 8 for a low energy, a wide gap and few dangling bonds. First the learned potential PET-MAD-S 1.6 quenched them from the melt at a median rate of about 70 K/ps, with springs to keep hot anions from pairing. r²SCAN, in an earlier build of our DFT code, then aged each by keeping whichever of over 100 local disturbances lowered it, and r²SCAN+rVV10 relaxed it to zero stress. This record uses 2 of them.", "check_against_measurements": "This film and charge haven't been checked. In the method's main check, which it missed, singly charged ions' barriers in SiO₂ and As₂Se₃ were about a quarter too low. Six looser comparisons were from 56% too low to 31% too high, and four disputed or doubtful measurements were missed by factors of 2 to 9.", "known_errors": "Cells' barriers scatter by a median 21% of their mean. A missed chain leaves a barrier too high, and a missed site too low. Searched twice as hard from another seed, 11 barriers under 2.8 eV moved by a mean of 7% (37% at worst). Higher ones are usually too high: 11 moved by a mean of 12% (39% at worst), mostly downwards. The RPA, at r²SCAN's structures, differed from 113 full shells' barriers by a mean of 4%, and VASP's r²SCAN from 14 barriers by 1%. In cells four times as large, 9 barriers at charge +1 moved by a mean of 1.4%, and 3 other saddles weren't found again. Real films have rarer and deeper traps, and other defects, than a few small cells do.", "film_alone": {"atoms_in_a_cell": {"O": 72, "Si": 18, "Zr": 18}, "density_g_per_cm3": 3.84, "r²SCAN_permittivity_at_Γ_as_a_median_of_three_cells": {"static": 10.43, "optical": 3.29}, "gap_at_Γ_eV": {"r²SCAN": 4.34, "r²SCAN+rVV10": 4.32, "PBEsol": 3.81, "HSE06": 5.51, "DD-PBE0": 6.78}}, "definitions": "A cell's barrier is the highest top on the lowest chain of hops found that takes the guest from its lowest site to a site at least 10 Å away, and counts from the lowest site. The search, in r²SCAN, pulled the guest from the low sites in many directions, ran elastic bands between some of them, converged the saddles that mattered, and relaxed to both sides of each. The other methods were run only at the first site and r²SCAN's one or two highest tops, so they can miss their own highest. It's that atom's own barrier, with no field and no other defect. The charge is the whole cell's, and the barrier has no correction for its images. The film's strain energy is that of its atoms as they stand, with the guest taken away, over the untouched film. Its lasting change compares the last site with the first, each emptied and relaxed. Two of the film's atoms count as bonded up to 0.33 Å over their covalent radii's sum, unless both are Si, Ge, B or P and they share two or more N, O or C neighbours. A bond is listed as broken or made only if their distance also changes by over 0.5 Å, and a metal's contacts with metals, Si or Ge aren't listed.", "this_charge's_mean_energy_over_the_stablest_at_mid-gap_eV": {"r²SCAN": 0.0, "HSE06": 0.16}, "mean_barrier_eV": {"r²SCAN": 2.8, "r²SCAN+rVV10": 2.79, "PBEsol": 2.44, "HSE06": 2.74, "DD-PBE0": 2.74}, "methods_spread_percent_of_r²SCAN's": 13, "methods_agree_on_the_cells'_order": true, "rates": {"about": "log₁₀ of the rate a second of such a move, from each method's mean barrier, with an assumed prefactor of 10¹³ a second, no field, and the film and the charge unchanged. An error of 0.2 eV is 1.5 powers of ten at 400 °C.", "100 °C": {"r²SCAN": -24.8, "r²SCAN+rVV10": -24.7, "PBEsol": -20.0, "HSE06": -24.0, "DD-PBE0": -24.0, "r²SCAN's_slowest_and_fastest_cells": [-34.6, -15.0]}, "400 °C": {"r²SCAN": -8.0, "r²SCAN+rVV10": -7.9, "PBEsol": -5.3, "HSE06": -7.5, "DD-PBE0": -7.5, "r²SCAN's_slowest_and_fastest_cells": [-13.4, -2.5]}}, "by_cell": {"cell 1": {"search": "298 pulls and 7 bands met 48 sites and 19 converged saddles, in 8,988 force calls, of which the last 3,637 gained little or nothing.", "barrier_eV": {"r²SCAN": 2.08, "r²SCAN+rVV10": 2.08, "PBEsol": 1.85, "HSE06": 1.97, "DD-PBE0": 1.96}, "r²SCAN": {"lowest_site": {"film's_bonds_changed": {"broken": {"Zr–O": 1}, "made": {"Zr–O": 2}}, "neighbours_Å": "O 2.52, O 2.57", "guest's_Bader_charge_e": 0.89, "cell's_moment_μB": 0, "highest_filled_level": {"over_the_film's_valence_edge_eV": 0.94, "share_on_the_guest": 0.51}, "film's_strain_energy_eV": 0.28, "atoms_within_3.6_Å_of_the_guest_xyz": "O 0.87 -1.75 -1.59; O -1.80 1.56 0.97; O 1.71 1.13 -1.97; O 1.95 -0.38 2.17; O -2.89 0.21 -1.14; O -0.02 1.25 2.86; Si 0.74 -0.16 3.23; O 0.47 -3.30 0.38; O -2.09 -2.56 0.69; O -0.33 -1.36 3.09; Si 1.58 -2.95 -0.75; Si -1.43 1.90 2.49; O -0.04 0.05 -3.57"}, "highest_top": {"distance_from_the_lowest_site_Å": 1.9, "film's_bonds_changed_since_then": {"broken": {"Zr–O": 4}, "made": {"Zr–O": 4}}, "neighbours_Å": "O 2.25, O 2.56, O 2.64", "guest's_Bader_charge_e": 0.88, "cell's_moment_μB": 0, "highest_filled_level": {"over_the_film's_valence_edge_eV": 1.4, "share_on_the_guest": 0.5}, "film's_strain_energy_eV": 2.88, "atoms_within_3.6_Å_of_the_guest_xyz": "O 0.16 -1.95 1.10; O -1.30 -0.01 2.20; O -0.32 2.52 0.73; O 2.31 -0.86 -1.46; O -1.93 1.51 -1.51; Si 1.02 -3.13 0.50; Zr -3.42 0.45 -0.47; O 1.46 -0.58 3.14; Zr -0.31 -1.53 3.15; Si 0.04 2.70 2.29; O -0.54 -0.55 -3.49"}, "hops": [{"top_eV": 2.08, "neighbours_at_the_top_Å": "O 2.25, O 2.56, O 2.64", "next_site_eV": 0.93, "neighbours_there_Å": "O 2.23, O 2.46, O 2.52, Zr 2.87", "guest_moves_Å": 5.8, "film's_largest_move_Å": 0.3, "lesser_sites_passed": 2}, {"top_eV": 1.8, "neighbours_at_the_top_Å": "O 2.25, O 2.38, O 2.43", "next_site_eV": 1.4, "neighbours_there_Å": "O 2.15, O 2.38, O 2.41, O 2.42, Zr 3.02", "guest_moves_Å": 2.4, "film's_largest_move_Å": 1.0}, {"top_eV": 1.62, "neighbours_at_the_top_Å": "O 2.15, O 2.34, O 2.36, O 2.43, Zr 3.03", "next_site_eV": 0.18, "neighbours_there_Å": "O 2.50, O 2.62, O 2.65", "guest_moves_Å": 3.4, "film's_largest_move_Å": 1.3, "lesser_sites_passed": 1}, {"top_eV": 2.02, "neighbours_at_the_top_Å": "O 2.17, O 2.39, O 2.56, Zr 2.96", "next_site_eV": 0.0, "neighbours_there_Å": "O 2.52, O 2.57", "guest_moves_Å": 5.0, "film's_largest_move_Å": 0.6}], "film's_bonds_changed_at_the_end": "none", "lasting_change_in_the_film_eV": 0.0}}, "cell 2": {"search": "11 paths that a learned potential proposed, 510 pulls and 15 bands met 84 sites and 50 converged saddles, in 18,042 force calls, of which the last 9,277 gained little or nothing.", "barrier_eV": {"r²SCAN": 3.52, "r²SCAN+rVV10": 3.49, "PBEsol": 3.02, "HSE06": 3.5, "DD-PBE0": 3.53}, "r²SCAN": {"lowest_site": {"film's_bonds_changed": "none", "neighbours_Å": "O 2.41, O 2.56", "guest's_Bader_charge_e": 0.87, "cell's_moment_μB": 0, "highest_filled_level": {"over_the_film's_valence_edge_eV": 0.74, "share_on_the_guest": 0.58}, "film's_strain_energy_eV": 0.44, "atoms_within_3.6_Å_of_the_guest_xyz": "O -0.32 2.11 1.12; O -1.12 0.40 -2.27; O -2.23 0.12 1.64; O 1.29 1.46 -2.14; O 2.52 1.92 0.59; Si -0.03 1.37 -3.00; O 2.24 -2.59 0.38; O 0.02 0.84 3.37; O 1.58 -1.53 2.85"}, "highest_top": {"distance_from_the_lowest_site_Å": 7.3, "film's_bonds_changed_since_then": {"broken": {"Zr–O": 5}, "made": {"Zr–O": 3}}, "neighbours_Å": "O 2.25, O 2.40, O 2.52, O 2.57", "guest's_Bader_charge_e": 0.89, "cell's_moment_μB": 0, "highest_filled_level": {"over_the_film's_valence_edge_eV": 1.64, "share_on_the_guest": 0.46}, "film's_strain_energy_eV": 1.8, "atoms_within_3.6_Å_of_the_guest_xyz": "O 0.74 -0.02 -2.12; O 1.35 -0.37 1.95; O -2.14 1.12 0.71; O 1.22 -2.23 -0.38; O -0.98 -1.82 -1.99; Si -0.65 -0.45 -2.80; Si 1.22 1.17 2.47; Si -1.91 0.77 2.25; O -0.42 1.35 2.71; O -1.80 0.63 -2.40; Si 0.04 -2.88 -1.23; O 1.74 2.23 1.38; Zr 3.03 -1.45 0.25; O 3.12 -0.39 -1.53; Zr -3.32 0.88 -0.87"}, "hops": [{"top_eV": 2.48, "neighbours_at_the_top_Å": "none (the nearest is O at 2.69)", "next_site_eV": 0.76, "neighbours_there_Å": "O 2.59, O 2.68", "guest_moves_Å": 4.9, "film's_largest_move_Å": 2.0, "lesser_sites_passed": 3}, {"top_eV": 3.52, "neighbours_at_the_top_Å": "O 2.25, O 2.40, O 2.52, O 2.57", "next_site_eV": 0.72, "neighbours_there_Å": "O 2.43, O 2.44, O 2.47, Zr 3.28", "guest_moves_Å": 6.2, "film's_largest_move_Å": 0.5}], "film's_bonds_changed_at_the_end": {"broken": {"Zr–O": 4}, "made": {"Zr–O": 3}}, "lasting_change_in_the_film_eV": 0.08}}}, "run_times": ["further relaxations at one charge, in r²SCAN at the searches' cutoff, in our DFT code, 2 runs (109 atoms): 56 to 68 s each on one H100.", "a stretch of the search for hops, in r²SCAN at the searches' cutoff, in our DFT code, 4 runs (109 atoms): 322 to 1,057 s each on one H100.", "single points in r²SCAN, with the search for lower states, in our DFT code, 6 runs (108 to 109 atoms): 157 to 770 s each on 8 vCPUs (AMD EPYC 9755).", "single points in r²SCAN, then r²SCAN+rVV10, then PBEsol, with the search for lower states, in our DFT code, 5 runs (109 atoms): 166 to 204 s each on 8 vCPUs (AMD EPYC 9755).", "single points in HSE06, then DD-PBE0, with the search for lower states, in our DFT code, 5 runs (109 atoms): 16 to 28 s each on one H100.", "relaxations of the film with the guest taken out, in r²SCAN at the searches' cutoff, in our DFT code, 2 runs (108 atoms): 164 to 219 s each on 4 vCPUs (AMD EPYC 9755).", "searches for saddles and their ends with a learned potential, and not DFT, 2 runs (109 atoms): 499 to 617 s each on one shared H100.", "saddles from proposed paths, in r²SCAN at the searches' cutoff, in our DFT code (109 atoms): 184 s on one H100."]}